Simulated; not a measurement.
{"series": "Exchange of hydroxide, oxide or water for C₇H₆O₃, to give Zr(IV) with 1 × salicylate, at a net charge of q", "what_changes": "the net charge q, by protons", "about": "These values are gathered from the members' own records, and the series may have further members that aren't given here. A pair of members is compared in the methods that have both. The methods disagree on it if two put it in opposite orders, each by more than any stated margin, and it's otherwise too close to tell if one is within that margin. Signs are counted likewise. A percentage is null where the mean size is within the margin. Agreement between methods doesn't show that they're right.", "quantities": [{"quantity": "log₁₀ K of exchange, with 12 outer waters", "methods_and_checks": ["Single points in def2-TZVPD and SMD water, with any CCSD(T) in a local approximation (DLPNO) and near its basis limit, on B3LYP-D4's structures and vibrations of the lowest forms that a learned potential proposed, at 25 °C. Any CCSD(T) has ωB97M-V's outer waters. All methods share their arrangements, which scatter by about 6 kJ/mol a solute, so small differences between members may be chance. We found too few measured constants of this sort to check it. As a rough guide, this is the check of our binding constants. Against 553 binding constants that were measured, or follow from measured constants, ωB97M-V's values with 12 outer waters were 2.5 powers of ten off on average (50% of their mean size), with a mean error of +1.8."], "members": [{"member": "q = +2", "note": "[Zr(OH)₂(H₂O)₆]²⁺ + C₇H₆O₃ ⇌ [Zr(C₇H₄O₃)(H₂O)₆]²⁺ + 2 H₂O.", "ωB97M-V": 8.7, "PBE0-D3(BJ)": 9.6, "r²SCAN-D4": 8.3}, {"member": "q = 0", "note": "[Zr(OH)₄(H₂O)₂] + C₇H₆O₃ ⇌ [Zr(C₇H₅O₃)(OH)₃(H₂O)₂] + H₂O.", "ωB97M-V": 6.9, "PBE0-D3(BJ)": 5.8, "r²SCAN-D4": 5.5}], "agreement": {"margin": 0.5, "all methods": {"on_each_member's_sign": {"agree": 2, "disagree": 0}, "on_each_pair's_order": {"agree": 1, "disagree": 0}}, "PBE0-D3(BJ) against ωB97M-V": {"on_each_member's_sign": {"agree": 2, "disagree": 0}, "on_each_pair's_order": {"agree": 1, "disagree": 0}, "mean_difference": -0.1, "mean_absolute_difference_as_percent_of_the_mean_size": 12.8, "mean_absolute_difference_in_changes_between_members_as_percent_of_their_mean_size": 111.1}, "r²SCAN-D4 against ωB97M-V": {"on_each_member's_sign": {"agree": 2, "disagree": 0}, "on_each_pair's_order": {"agree": 1, "disagree": 0}, "mean_difference": -0.9, "mean_absolute_difference_as_percent_of_the_mean_size": 11.5, "mean_absolute_difference_in_changes_between_members_as_percent_of_their_mean_size": 55.6}}}, {"quantity": "log₁₀ K of exchange, with no outer waters", "methods_and_checks": ["Single points in def2-TZVPD and SMD water, with any CCSD(T) in a local approximation (DLPNO) and near its basis limit, on B3LYP-D4's structures and vibrations of the lowest forms that a learned potential proposed, at 25 °C. Each species' form was chosen by ωB97M-V, allowing for outer waters, and so needn't be its lowest without them, or in another method. We found too few measured constants of this sort to check it. As a rough guide, this is the check of our binding constants. Against 553 binding constants that were measured, or follow from measured constants, ωB97M-V's values with no outer waters were 9.3 powers of ten off on average (185% of their mean size), with a mean error of +9.3."], "members": [{"member": "q = +2", "note": "[Zr(OH)₂(H₂O)₆]²⁺ + C₇H₆O₃ ⇌ [Zr(C₇H₄O₃)(H₂O)₆]²⁺ + 2 H₂O.", "ωB97M-V": 4.6, "PBE0-D3(BJ)": 4.7, "r²SCAN-D4": 3.5, "LC-ωPBE-D3(BJ)": 5.8}, {"member": "q = 0", "note": "[Zr(OH)₄(H₂O)₂] + C₇H₆O₃ ⇌ [Zr(C₇H₅O₃)(OH)₃(H₂O)₂] + H₂O.", "ωB97M-V": 6.2, "PBE0-D3(BJ)": 6.7, "r²SCAN-D4": 6.6, "LC-ωPBE-D3(BJ)": 6.6}], "agreement": {"margin": 0.5, "all methods": {"on_each_member's_sign": {"agree": 2, "disagree": 0}, "on_each_pair's_order": {"agree": 1, "disagree": 0}}, "PBE0-D3(BJ) against ωB97M-V": {"on_each_member's_sign": {"agree": 2, "disagree": 0}, "on_each_pair's_order": {"agree": 1, "disagree": 0}, "mean_difference": 0.3, "mean_absolute_difference_as_percent_of_the_mean_size": 5.6, "mean_absolute_difference_in_changes_between_members_as_percent_of_their_mean_size": 25.0}, "r²SCAN-D4 against ωB97M-V": {"on_each_member's_sign": {"agree": 2, "disagree": 0}, "on_each_pair's_order": {"agree": 1, "disagree": 0}, "mean_difference": -0.35, "mean_absolute_difference_as_percent_of_the_mean_size": 13.9, "mean_absolute_difference_in_changes_between_members_as_percent_of_their_mean_size": 93.7}, "LC-ωPBE-D3(BJ) against ωB97M-V": {"on_each_member's_sign": {"agree": 2, "disagree": 0}, "on_each_pair's_order": {"agree": 1, "disagree": 0}, "mean_difference": 0.8, "mean_absolute_difference_as_percent_of_the_mean_size": 14.8, "mean_absolute_difference_in_changes_between_members_as_percent_of_their_mean_size": 50.0}}}, {"quantity": "the product's shortest bond from the centre to that ligand, in Å", "methods_and_checks": ["B3LYP-D4 in C-PCM water, with no outer waters. Each species' form was chosen by ωB97M-V, allowing for outer waters, and so needn't be its lowest without them, or in another method."], "members": [{"member": "q = +2", "note": "In [Zr(C₇H₄O₃)(H₂O)₆]²⁺.", "B3LYP-D4": 2.003}, {"member": "q = 0", "note": "In [Zr(C₇H₅O₃)(OH)₃(H₂O)₂].", "B3LYP-D4": 2.177}]}]}